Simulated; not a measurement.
{"formula": "ZnP2O6", "space_group": "C2/c", "property": "point defect", "of": {"defect": "C on O's site", "site": ["O", "8f", 0.1495, 0.2571, 0.191]}, "method": {"name": "DD-RSH-CAM supercell at one k-point, with the atoms held where r²SCAN left them after a search in PBEsol, and corrected for its size", "program": "VASP 6.6.1, with our DFT code for the band gap and the permittivities, and pydefect 0.10.1 for the correction", "known_error": "Four deep acceptors' levels were 0.4 to 1.2 eV deeper than measured."}, "notes": ["In our tests on nine oxides of Zn, Cd or main-group metals, DD-RSH-CAM's gap was always wider than the measured one, by 0.7 eV on average. So this gap may be too wide, and levels may lie nearer one edge or both than is given.", "The remaining notes are on the crystal's structure and ground state.", "The gap in r²SCAN is typically 20 to 30% too narrow, by our tests."], "caution": "Some of these results are doubtful; see the notes after them.", "structure": {"cell": {"a": 9.752, "b": 8.874, "c": 4.982, "beta": 108.44}, "sites": [["Zn", "4e", 0, 0.117, 0.25], ["P", "8f", 0.2132, 0.4101, 0.241], ["O", "8f", 0.125, 0.0734, 0.6578], ["O", "8f", 0.148, 0.494, 0.4584], ["O", "8f", 0.1495, 0.2571, 0.191]], "relaxed_in": "r²SCAN", "starting_structure": "a measured one from the Crystallography Open Database"}, "values": {"host_band_gap_eV": 9.77, "stable_charges": null, "transition_levels": [{"charges": "+4/+2", "above_valence_band_eV": 3.39, "below_conduction_band_eV": 6.38}, {"charges": "+2/+1", "above_valence_band_eV": 3.54, "below_conduction_band_eV": 6.23}, {"charges": "+1/-1", "above_valence_band_eV": null, "below_conduction_band_eV": null}, {"charges": "-1/-2", "above_valence_band_eV": 5.84, "below_conduction_band_eV": 3.93}]}, "ground_state": {"method": "r²SCAN", "program": "our DFT code", "energy_above_hull_meV_per_atom": 0, "magnetic_order": "none"}, "notes_on_the_results": {"notes": ["Charges from +4 to −2 were calculated, in a supercell of 72 atoms whose images lie 9.8 Å apart. There, at one mean-value k-point, away from Γ, VASP relaxed 25 defect structures with PBEsol, and then, with r²SCAN, the best at each charge that the defect held. A relaxation stops, often at its first step in the second functional, once it is predicted to gain under 4 meV more in the first or 8 meV in the second, and that gain is counted. One that runs out of steps may have up to 50 meV left. The size correction (after Kumagai and Oba) uses a static permittivity of 5.6 to 7.5 by axis. Of three sites it is on the one that is lowest at a charge of −2, by 1.27 and 2.38 eV in PBEsol. Its other charges were started only there, and on another site its levels may differ.", "VASP then ran DD-RSH-CAM on seven of the defect's structures and on the perfect cell, with the atoms held. Those are the states that were stable in r²SCAN or might become so, and the hybrid hasn't tested any other charge. The valence-band top is the perfect cell's highest level, moved by r²SCAN's step from its k-point to the true top, and the gap of 9.8 eV is DD-RSH-CAM's by our DFT code. DD-RSH-CAM's share of exact exchange falls from 100% at short range to 36% at long range, which is the inverse of the crystal's electronic permittivity, and is half way between at 0.3 Å.", "The study in r²SCAN has these doubts. The closed shell at a charge of 0 came out unstable beside a stable open one, from whose structure it wasn't started. So a lower form or spin of it may have been missed, and its energy and levels aren't settled. The hybrid ran only on its structures, so a level beside a charge of 0 isn't settled here either.", "As the Fermi level rises through the gap, the defect's charge seems to go from +4 to +2, then +1, then −1, then −2. (+4/+2) lies 3.39 eV above the valence-band top and 6.38 eV below the conduction-band bottom. It takes more than one electron at once (negative U), and there the charge +3 lies 0.84 eV higher. (+2/+1) lies 3.54 eV above the valence-band top and 6.23 eV below the conduction-band bottom. (+1/−1) isn't settled, and came out 5.02 eV above the valence-band top and 4.75 eV below the conduction-band bottom. It takes more than one electron at once (negative U), and there the charge 0 lies 0.79 eV higher. (−1/−2) lies 5.84 eV above the valence-band top and 3.93 eV below the conduction-band bottom.", "Counting from the valence-band top, the study from r²SCAN's energies, in HSE06's gap of 7.1 eV, has (+4/+2) at 1.36 eV; (+2/+1) at 1.97 eV; (+1/−1) at 3.03 eV; (−1/−2) at 3.97 eV. That puts (+4/+2) 5.72 eV, (+2/+1) 5.11 eV, (+1/−1) 4.05 eV and (−1/−2) 3.11 eV below HSE06's conduction-band bottom. Not all of that study's levels are settled.", "At a charge of −2, it has 2 P at 1.63 to 1.69 Å and 1 Zn at 1.97 Å, where O had 1 P at 1.48 Å and 1 Zn at 2.01 Å, and lies 0.3 Å off the site, and one P atom has moved 1.2 Å towards the defect's site. At a charge of −1, with one unpaired electron and 74% of the atoms' spin on one C, it has 2 P at 1.71 to 1.78 Å and 1 Zn at 2.03 Å, where O had 1 P at 1.48 Å and 1 Zn at 2.01 Å, and lies 0.3 Å off the site, and one P atom has moved 1.1 Å towards the defect's site. At a charge of +1, with one unpaired electron and 77% of the atoms' spin on one C, it has 1 O at 1.47 Å and 1 P at 1.74 Å, where O had 1 P at 1.48 Å, and lies 0.7 Å off the site, and one O atom has moved 0.9 Å towards the defect's site. At a charge of +2, it has 1 O at 1.14 Å, where O had 1 P at 1.48 Å (of which 1 P is now 2.43 Å away), and lies 1.4 Å off the site, and 2 P atoms have moved 1.0 to 1.1 Å off their sites. At a charge of +4, it has 2 O at 1.20 to 1.39 Å, where O had 1 P at 1.48 Å (of which 1 P is now 1.81 Å away), and lies 1.0 Å off the site, and one O atom has moved 3.3 Å towards the defect's site.", "At a charge of +4, DD-RSH-CAM leaves a force of 3.7 eV/Å, net of any in the perfect cell, on an atom, so that state might gain up to some tenths of an eV by relaxing.", "No charge more positive than +4 was calculated, though it may reach one, so a level may be missing. Only the nearest neighbours are listed, so longer bonds may be left out."]}, "run_times": {"this_property": ["Our DFT code, r²SCAN DFPT permittivity and Born charges with their ground state (18 atoms, 48 k-points, further k-points of its own for the field's response): 13 s on 16 vCPUs (AMD EPYC).", "Our DFT code, RPA@r²SCAN dielectric matrix at one q-point with its ground state (18 atoms, 3 k-points, 853 empty bands, 150 eV screening cutoff): 13 s on 16 vCPUs (AMD EPYC).", "Our DFT code, DD-RSH-CAM single point (18 atoms, 30 k-points): 39 s on 16 vCPUs (AMD EPYC).", "Our DFT code, DD-RSH-CAM's screened stand-in single point with band energies (18 atoms, 30 k-points, bands at 3 k-points): 67 s on 16 vCPUs (AMD EPYC).", "Our DFT code, r²SCAN single point (18 atoms, 48 k-points): 9 s on 4 vCPUs (AMD EPYC).", "Our DFT code, HSE06 single point with band energies (18 atoms, 30 k-points, bands at 3 k-points): 57 s on 16 vCPUs (AMD EPYC).", "Our DFT code, r²SCAN single point with band energies (18 atoms, 90 k-points, bands at 4 k-points): 16 s on 4 vCPUs (AMD EPYC).", "Our DFT code, r²SCAN DFPT Γ-point phonons, permittivity and Born charges with their ground state (18 atoms, 48 k-points, further k-points of its own for the field's response): 29 s on 16 vCPUs (AMD EPYC).", "pydefect, finite-size charge corrections, 33 runs: 2 to 3 s each on 4 vCPUs (AMD EPYC), summing to 78 s.", "Its runs, timed or not, include those on the perfect crystal, and the semilocal search for the defect's structures."]}}